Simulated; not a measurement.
{"formula": "Rb3Ce2ScS6", "space_group": "C2/m", "property": "magnetic ordering temperature, exchange couplings and magnons", "method": {"name": "r²SCAN+rVV10 fit to collinear orders' energies, with a classical Monte Carlo", "program": "The DFT code and UppASD 6.0.2", "known_error": "Our tests had too few crystals with such spins to give its error."}, "notes": ["These values belong to the calculated collinear order, which may well not be the real one, and another order would have others.", "The couplings are from the energies of collinear orders, with the relaxed crystal held. 16 runs were made, in cells of up to 24 atoms. The k-meshes have 30 to 63 points.", "The Curie–Weiss temperature is much rougher than an ordering temperature, and can have the wrong sign where couplings compete.", "With the same couplings, quantum spins S would have mean-field and Curie–Weiss temperatures (S + 1)/S times as large as these classical ones.", "The remaining notes are on the crystal's structure and ground state.", "r²SCAN leaves the 4f electron of trivalent Ce at the Fermi level, which can make an insulator a metal. A partly filled 4f shell has several states in r²SCAN, and a calculation can end in one that is up to 0.1 eV per atom above the lowest.", "Beside the open 4f shell of trivalent Ce, Eu or Yb, the gap in r²SCAN+rVV10 usually opens at the 4f levels, and was 4 to 8 times too narrow in our tests on five oxides.", "r²SCAN+rVV10 can choose the wrong magnetic order, or give one to a crystal that really has none."], "caution": "Some of these results are doubtful; see the notes after them.", "structure": {"cell": {"a": 7.118, "b": 12.325, "c": 7.953, "beta": 107.4}, "sites": [["Rb", "2a", 0, 0, 0], ["Rb", "4g", 0, 0.33, 0], ["Ce", "4h", 0, 0.1664, 0.5], ["Sc", "2d", 0, 0.5, 0.5], ["S", "4i", 0.2534, 0, 0.6945], ["S", "8j", 0.2203, 0.3442, 0.6932]], "relaxed_in": "r²SCAN+rVV10", "starting_structure": "a calculated one from the Alexandria database"}, "values": {"curie_temperature_K": null}, "ground_state": {"method": "r²SCAN+rVV10", "program": "dft", "energy_above_hull_meV_per_atom": 22, "magnetic_order": "ferromagnetic", "kind_of_order_is_decided_in_this_method": false}, "notes_on_the_results": {"notes": ["Those differ slightly, which adds to the error of any difference between the runs, and can by itself fail a check.", "Because of the f moments of Ce, none of the figures below is given as a value.", "They are fitted to E = −Σ J e·e over pairs of unit vectors, so a positive J favours parallel spins. There are 7 couplings, out to 8.2 Å, which take in those of longer bonds. Of the couplings, 1 is too small to tell from none, and taken as none. The fit has no separate term for one bond within that reach, at 8.22 Å, so its coupling is either missing or taken in by others. The fit misses the energies by 0.00 meV per spin, where those energies span 0.34 meV per spin. The spins are Ce 1.0 μB, by the orders' net moments. Spin–orbit coupling is left out, and the functional describes the f moments of Ce badly, so what follows may be far from the truth.", "The chief couplings in meV, each with the first atom's number of such neighbours: Ce–Ce +0.03 (1 at 4.11 Å), +0.02 (2 at 4.11 Å), +0.07 (6 at 7.12 Å), 0.00 (2 at 7.95 Å), −0.03 (2 at 8.21 Å).", "All of one atom's couplings add up to: Ce +0.43 meV.", "Cooled in UppASD, the model ends in another collinear order, under 0.01 meV per spin below this order. That gain is 0.5% of the cooled state's energy. In that state the Ce–Ce pairs at 4.11 Å that are parallel in this order have a mean cosine of −1.00, and the Ce–Ce pairs at 8.21 Å that are parallel in this order have a mean cosine of −1.00. The gain is under twice what the fit misses its own energies by, so it doesn't show which state is really lower.", "In a classical Monte Carlo (UppASD) the cooled state orders at 0.93 K, against 1.7 K in mean field. That state isn't the collinear order that was calculated. In one direction its order has next to no stiffness, since its layers or chains are hardly coupled or since couplings cancel, and a lone layer or chain of such spins never quite orders. So the Monte Carlo's figure is only an estimate: the temperature at which the order spreads across the finite sample that was simulated, or across one of its layers. Whether and where the real crystal orders would depend on its anisotropy and on quantum fluctuations, which are left out. The Curie–Weiss temperature is +1.6 K for these classical spins.", "The remaining notes are on the crystal's structure and ground state.", "The magnetic order is undecided, since the lowest states are too close to rank with confidence.", "The gap depends on the order: in r²SCAN+rVV10 and on the same k-points, another state, with opposed spins and no net moment, has a gap that is 0.09 eV wider."]}, "run_times": {"this_property": ["r²SCAN+rVV10 single point, 11 runs (spin-polarised): from 61 s (12 atoms, 63 k-points) to 25 min (24 atoms, 32 k-points) on 16 vCPUs (Intel Xeon), summing to 67 min.", "r²SCAN+rVV10 single point, 5 runs (24 atoms, 32 k-points, spin-polarised): 41 to 58 s each on 16 vCPUs (Intel Xeon), summing to 4.0 min.", "UppASD, classical Heisenberg Monte Carlo temperature scan with the model's ground state (2 spins and 13 couplings per cell, supercells of some thousands of spins): 24 s on 16 vCPUs (Intel Xeon).", "Together these used 19 vCPU-hours."]}}